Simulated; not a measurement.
{"formula": "Yb6TeO12", "space_group": "R-3", "property": "electric field gradients and quadrupole couplings", "method": {"name": "r²SCAN", "program": "dft", "known_error": "In our tests on 74 crystals, none a known magnet or with a U, 83 quadrupole couplings lay typically 10% from the measured ones, but small ones can be far off, and in four salts with nearly degenerate d orbitals Fe's Mössbauer splittings were mostly 1.6 to 3 times too large."}, "notes": ["The gradients are for atoms at rest. Vzz is the tensor's principal value of largest size. A coupling is the size of eQVzz/h, for the isotope's tabulated quadrupole moment Q (Stone, IAEA, INDC(NDS)-0833, 2021). A site's number counts its element's sites in the structure's order.", "Spin–orbit coupling is left out, which can move the gradients at and beside Yb and Te. In our tests it moved some heavy elements' by next to nothing, and Bi's in Bi₂Se₃ by over half.", "The gradients are those of the magnetic state, whose order, uneven filling of the orbitals or slight distortion can give a site a gradient or an asymmetry that the structure's symmetry forbids. Where it makes a site's atoms differ, the largest is given. An NQR line leaves out the hyperfine field of that order, which would split it.", "The remaining notes are on the crystal's structure and ground state.", "r²SCAN binds trivalent Yb too weakly, by about 0.6 eV for each Yb atom beyond its usual error, and divalent YbCl₂ by 0.4, in our tests against measurement. It also puts Yb's filled 4f levels too high, which narrows the gap of a compound of divalent Yb or closes it.", "Beside the open 4f shell of trivalent Ce, Eu or Yb, the gap in r²SCAN usually opens at the 4f levels, and was 4 to 8 times too narrow in our tests on five oxides.", "With spin–orbit coupling a gap in r²SCAN is usually too narrow, so it needn't be nearer the real one than the gap without.", "r²SCAN can choose the wrong magnetic order, or give one to a crystal that really has none."], "caution": "The crystal's structure or ground state is in some doubt; see the notes after the results.", "values": {"sites": {"Yb": {"Vzz_1e21_V_per_m2": null}, "Te": {"Vzz_1e21_V_per_m2": 3.19, "asymmetry": 0.02}, "O1": {"Vzz_1e21_V_per_m2": 1.4, "asymmetry": 0.65, "isotope": "17O", "quadrupole_coupling_size_MHz": 0.868, "highest_NQR_line_MHz": 0.243}, "O2": {"Vzz_1e21_V_per_m2": 10.5, "asymmetry": 0.12, "Vzz_axis": "towards a neighbouring Te", "isotope": "17O", "quadrupole_coupling_size_MHz": 6.49, "highest_NQR_line_MHz": 1.94}}}, "structure": {"cell": {"a": 9.625, "c": 9.191}, "sites": [["Yb", "18f", 0.0419, 0.2537, 0.6452], ["Te", "3a", 0, 0, 0], ["O", "18f", 0.0314, 0.2234, 0.4003], ["O", "18f", 0.0418, 0.188, 0.8882]], "relaxed_in": "r²SCAN", "starting_structure": "a guess, made by putting other elements into another crystal's structure, and relaxing or resizing it with learned potentials"}, "ground_state": {"method": "r²SCAN", "program": "dft", "energy_above_hull_meV_per_atom": 0, "magnetic_order": "antiferromagnetic", "kind_of_order_is_decided_in_this_method": false}, "notes_on_the_results": {"notes": ["In 10²¹ V/m², Vzz comes out as −14.2 (asymmetry 0.24) at Yb. That isn't given as a value, since the f shell may be partly filled, and this calculation can't be relied on for which of its orbitals are filled.", "By Löwdin's projections, O1's p orbital along the axis of Vzz holds 1.65 electrons, and the two across it 1.66 each on average; O2's p orbital along the axis of Vzz holds 1.49 electrons, and the two across it 1.77 each on average. These counts move charge from anions to cations, so they compare only between sites with like neighbours, and to about 0.03 electron. In our tests such counts followed large changes of a gradient, but not always those of about 10%.", "The remaining notes are on the crystal's structure and ground state.", "The magnetic order is undecided, since the lowest states are too close to rank with confidence.", "The ground state's band edges weren't searched for again with spin–orbit coupling, so its gap with that may be too wide."]}, "run_times": {"this_property": ["r²SCAN single point with electric field gradients (38 atoms, 80 k-points, spin-polarised): 4.0 min on 16 vCPUs (Intel Xeon).", "r²SCAN single point (38 atoms, 80 k-points, spin-polarised): 5.1 min on 16 vCPUs (Intel Xeon).", "Together these used 2.4 vCPU-hours."]}}